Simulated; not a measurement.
{"series": "Ions by the loss of H from GaH₃₋ₙEtₙ, in the gas", "what_changes": "the number of H ligands that Et replaces, n", "about": "These values are gathered from the members' own records, and the series may have further members that aren't given here. A pair of members is compared in the methods that have both. The methods disagree on it if two put it in opposite orders, each by more than any stated margin, and it's otherwise too close to tell if one is within that margin. Signs are counted likewise. A percentage is null where the mean size is within the margin. Agreement between methods doesn't show that they're right.", "quantities": [{"quantity": "the threshold at 0 K of dissociative attachment, with the electron on what is lost, in eV", "methods_and_checks": ["A threshold is the least energy that an electron has to bring for the parts at rest, with no barrier or resonance calculated, and a negative one means that the step gives out energy. Single points in PySCF, in a triple-zeta basis with diffuse functions (quadruple zeta for CCSD(T)), on ωB97X-D3(BJ) structures, with a shared spin–orbit shift and, unless the value is vertical, zero-point energy. A member may never have been made. Each ion has the lowest form that any start reached. Other isomers weren't searched for, and may lie lower. Thresholds of attachment aren't checked against measurements."], "members": [{"member": "e⁻ + GaH3 → GaH2 + H⁻", "ωB97M-V": 2.64, "PBE0-D3(BJ)": 2.69, "r²SCAN-D4": 2.63, "B2GP-PLYP-D3(BJ)": 2.85, "CCSD(T)": 2.72}, {"member": "e⁻ + GaH2Et → GaHEt + H⁻", "ωB97M-V": 2.64, "PBE0-D3(BJ)": 2.68, "r²SCAN-D4": 2.62, "B2GP-PLYP-D3(BJ)": 2.83, "CCSD(T)": 2.71}, {"member": "e⁻ + GaHEt2 → GaEt2 + H⁻", "ωB97M-V": 2.64, "PBE0-D3(BJ)": 2.67, "r²SCAN-D4": 2.61, "B2GP-PLYP-D3(BJ)": 2.81, "CCSD(T)": 2.71}], "agreement": {"margin": 0.05, "all methods": {"on_each_member's_sign": {"agree": 3, "disagree": 0}, "on_each_pair's_order": {"agree": 0, "disagree": 0, "too_close_to_tell": 3}}, "PBE0-D3(BJ) against ωB97M-V": {"on_each_member's_sign": {"agree": 3, "disagree": 0}, "on_each_pair's_order": {"agree": 0, "disagree": 0, "too_close_to_tell": 3}, "mean_difference": 0.04, "mean_absolute_difference_as_percent_of_the_mean_size": 1.5, "mean_absolute_difference_in_changes_between_members_as_percent_of_their_mean_size": null}, "r²SCAN-D4 against ωB97M-V": {"on_each_member's_sign": {"agree": 3, "disagree": 0}, "on_each_pair's_order": {"agree": 0, "disagree": 0, "too_close_to_tell": 3}, "mean_difference": -0.02, "mean_absolute_difference_as_percent_of_the_mean_size": 0.8, "mean_absolute_difference_in_changes_between_members_as_percent_of_their_mean_size": null}, "B2GP-PLYP-D3(BJ) against ωB97M-V": {"on_each_member's_sign": {"agree": 3, "disagree": 0}, "on_each_pair's_order": {"agree": 0, "disagree": 0, "too_close_to_tell": 3}, "mean_difference": 0.19, "mean_absolute_difference_as_percent_of_the_mean_size": 7.2, "mean_absolute_difference_in_changes_between_members_as_percent_of_their_mean_size": null}, "CCSD(T) against ωB97M-V": {"on_each_member's_sign": {"agree": 3, "disagree": 0}, "on_each_pair's_order": {"agree": 0, "disagree": 0, "too_close_to_tell": 3}, "mean_difference": 0.0733, "mean_absolute_difference_as_percent_of_the_mean_size": 2.8, "mean_absolute_difference_in_changes_between_members_as_percent_of_their_mean_size": null}}}, {"quantity": "the threshold at 0 K of dissociative ionisation, in eV", "methods_and_checks": ["A threshold is the least energy that an electron has to bring for the parts at rest, with no barrier or resonance calculated, and a negative one means that the step gives out energy. Single points in PySCF, in a triple-zeta basis with diffuse functions (quadruple zeta for CCSD(T)), on ωB97X-D3(BJ) structures, with a shared spin–orbit shift and, unless the value is vertical, zero-point energy. A member may never have been made. Each ion has the lowest form that any start reached. Other isomers weren't searched for, and may lie lower. The check that follows covers only the members that are marked as within it. On 16 measured thresholds of dissociative ionisation (of halomethanes, three hydrides and three carbonyls), ωB97M-V is off by a mean of 0.25 eV (2.1%), which passes the limit of 3% that was set beforehand, as do its trends."], "members": [{"member": "e⁻ + GaH3 → GaH2⁺ + H + 2 e⁻", "ωB97M-V": 10.36, "PBE0-D3(BJ)": 10.32, "r²SCAN-D4": 10.47, "B2GP-PLYP-D3(BJ)": 10.31, "CCSD(T)": 10.44}, {"member": "e⁻ + GaH2Et → GaHEt⁺ + H + 2 e⁻", "ωB97M-V": 9.69, "PBE0-D3(BJ)": 9.59, "r²SCAN-D4": 9.73, "B2GP-PLYP-D3(BJ)": 9.61, "CCSD(T)": 9.78}, {"member": "e⁻ + GaHEt2 → GaEt2⁺ + H + 2 e⁻", "ωB97M-V": 9.16, "PBE0-D3(BJ)": 9.01, "r²SCAN-D4": 9.14, "B2GP-PLYP-D3(BJ)": 9.05, "CCSD(T)": 9.25}], "agreement": {"margin": 0.05, "all methods": {"on_each_member's_sign": {"agree": 3, "disagree": 0}, "on_each_pair's_order": {"agree": 3, "disagree": 0}}, "PBE0-D3(BJ) against ωB97M-V": {"on_each_member's_sign": {"agree": 3, "disagree": 0}, "on_each_pair's_order": {"agree": 3, "disagree": 0}, "mean_difference": -0.0967, "mean_absolute_difference_as_percent_of_the_mean_size": 1.0, "mean_absolute_difference_in_changes_between_members_as_percent_of_their_mean_size": 9.2}, "r²SCAN-D4 against ωB97M-V": {"on_each_member's_sign": {"agree": 3, "disagree": 0}, "on_each_pair's_order": {"agree": 3, "disagree": 0}, "mean_difference": 0.0433, "mean_absolute_difference_as_percent_of_the_mean_size": 0.6, "mean_absolute_difference_in_changes_between_members_as_percent_of_their_mean_size": 10.8}, "B2GP-PLYP-D3(BJ) against ωB97M-V": {"on_each_member's_sign": {"agree": 3, "disagree": 0}, "on_each_pair's_order": {"agree": 3, "disagree": 0}, "mean_difference": -0.08, "mean_absolute_difference_as_percent_of_the_mean_size": 0.8, "mean_absolute_difference_in_changes_between_members_as_percent_of_their_mean_size": 5.0}, "CCSD(T) against ωB97M-V": {"on_each_member's_sign": {"agree": 3, "disagree": 0}, "on_each_pair's_order": {"agree": 3, "disagree": 0}, "mean_difference": 0.0867, "mean_absolute_difference_as_percent_of_the_mean_size": 0.9, "mean_absolute_difference_in_changes_between_members_as_percent_of_their_mean_size": 0.8}}}, {"quantity": "the threshold at 0 K of dissociative attachment, with the electron on what remains, in eV", "methods_and_checks": ["A threshold is the least energy that an electron has to bring for the parts at rest, with no barrier or resonance calculated, and a negative one means that the step gives out energy. Single points in PySCF, in a triple-zeta basis with diffuse functions (quadruple zeta for CCSD(T)), on ωB97X-D3(BJ) structures, with a shared spin–orbit shift and, unless the value is vertical, zero-point energy. A member may never have been made. Each ion has the lowest form that any start reached. Other isomers weren't searched for, and may lie lower. Thresholds of attachment aren't checked against measurements."], "members": [{"member": "e⁻ + GaH3 → GaH2⁻ + H", "ωB97M-V": 2.22, "PBE0-D3(BJ)": 2.16, "r²SCAN-D4": 2.21, "B2GP-PLYP-D3(BJ)": 2.28, "CCSD(T)": 2.25}, {"member": "e⁻ + GaH2Et → GaHEt⁻ + H", "ωB97M-V": 2.32, "PBE0-D3(BJ)": 2.27, "r²SCAN-D4": 2.3, "B2GP-PLYP-D3(BJ)": 2.34, "CCSD(T)": 2.31}, {"member": "e⁻ + GaHEt2 → GaEt2⁻ + H", "ωB97M-V": 2.35, "PBE0-D3(BJ)": 2.3, "r²SCAN-D4": 2.33, "B2GP-PLYP-D3(BJ)": 2.33, "CCSD(T)": 2.31}], "agreement": {"margin": 0.05, "all methods": {"on_each_member's_sign": {"agree": 3, "disagree": 0}, "on_each_pair's_order": {"agree": 1, "disagree": 0, "too_close_to_tell": 2}}, "PBE0-D3(BJ) against ωB97M-V": {"on_each_member's_sign": {"agree": 3, "disagree": 0}, "on_each_pair's_order": {"agree": 2, "disagree": 0, "too_close_to_tell": 1}, "mean_difference": -0.0533, "mean_absolute_difference_as_percent_of_the_mean_size": 2.3, "mean_absolute_difference_in_changes_between_members_as_percent_of_their_mean_size": 7.7}, "r²SCAN-D4 against ωB97M-V": {"on_each_member's_sign": {"agree": 3, "disagree": 0}, "on_each_pair's_order": {"agree": 2, "disagree": 0, "too_close_to_tell": 1}, "mean_difference": -0.0167, "mean_absolute_difference_as_percent_of_the_mean_size": 0.7, "mean_absolute_difference_in_changes_between_members_as_percent_of_their_mean_size": 7.7}, "B2GP-PLYP-D3(BJ) against ωB97M-V": {"on_each_member's_sign": {"agree": 3, "disagree": 0}, "on_each_pair's_order": {"agree": 1, "disagree": 0, "too_close_to_tell": 2}, "mean_difference": 0.02, "mean_absolute_difference_as_percent_of_the_mean_size": 1.5, "mean_absolute_difference_in_changes_between_members_as_percent_of_their_mean_size": 61.5}, "CCSD(T) against ωB97M-V": {"on_each_member's_sign": {"agree": 3, "disagree": 0}, "on_each_pair's_order": {"agree": 2, "disagree": 0, "too_close_to_tell": 1}, "mean_difference": -0.00667, "mean_absolute_difference_as_percent_of_the_mean_size": 1.2, "mean_absolute_difference_in_changes_between_members_as_percent_of_their_mean_size": 53.8}}}]}